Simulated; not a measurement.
{"formula": "CoGaSn", "space_group": "I4/mmm", "property": "relaxed structure and formation energy", "method": {"name": "r²SCAN", "program": "dft", "known_error": "On magnetic metals in our tests, it missed measured formation enthalpies by 0.08 eV per atom and volumes by 2% on average. Its competing phases and elements may have used any of our builds. Put on one zero, their energies agreed within 0.13 meV per atom in nine of ten, but about one magnetic run in fifty ended in another state."}, "notes": ["A learned potential took the relaxation's first steps, and DFT finished it. No distortion of lower symmetry was looked for, except any that an order of spins or orbitals brings, so the crystal may be unstable against one.", "The values with spin–orbit coupling rest on a further run, with no atom moved and the spins started along c. All the others leave it out.", "The hull is built from a list of measured and predicted phases of these elements, in the same method. Most of those were relaxed by a learned potential and then loosely by DFT, which in a few left the potential's cell as it was.", "In our tests the cohesive energies of 22 transition metals missed by 0.4 eV per atom on average, and a compound carries its elements' errors in proportion.", "The states at the Fermi level are averaged over about 0.1 eV.", "Our list of phases has no other structure of this formula, so none was compared.", "r²SCAN puts the magnetic metals Cr, Fe and Co too low in energy beside many of their compounds, so one that has been made can seem unstable, most of all where that element is among its competing phases. In our tests, the formation energies of CoSb, Co₂P, Zr₂Co, HfCo₂, FeGe, FeSi and Cr₃Si lay about 0.1 to 0.2 eV per atom above measured ones, but those of Pt's alloys with Cr or Fe (CrPt₃, FePt, FePt₃ and Fe₃Pt) lay about as far below. r²SCAN puts grey tin, the reference for Sn, about 0.1 eV per atom too far below white tin, the metal (against the real difference in Mehl et al., arXiv:2010.07168). So a metal's formation energy can be about 0.1 eV too high for each Sn atom, as our fit to measured intermetallics also finds, with a wide scatter. That changes its energy above the hull only where elemental Sn is a competing phase."], "caution": "Some of these results are doubtful; see the notes after them.", "values": {"formation_energy_eV_per_atom": 0.039, "energy_above_hull_meV_per_atom": 165, "cohesive_energy_eV_per_atom": 3.57, "band_gap_eV": 0.0, "states_at_fermi_level_per_eV_per_atom": 0.34, "unenhanced_sommerfeld_coefficient_mJ_per_K2_per_mol_of_atoms": 0.8, "density_g_per_cm3": 8.54, "volume_Å3_per_atom": 16.03, "magnetic_order": "antiferromagnetic", "kind_of_order_is_decided_in_this_method": true, "net_moment_μB_per_formula_unit": 0.0, "formation_energy_with_spin_orbit_eV_per_atom": 0.041, "band_gap_with_spin_orbit_eV": 0.0, "states_at_fermi_level_with_spin_orbit_per_eV_per_atom": 0.34, "dimensions_of_bonding": 3, "is_polar": false, "nearest_neighbours_Å": {"Co–Ga": 2.4, "Co–Sn": 2.59}, "neighbours": {"Co": "4 Ga at 2.40 Å, 5 Sn (1 at 2.59 and 4 at 2.91 Å) and 1 Co at 2.80 Å", "Ga": "4 Co at 2.40 Å, 4 Ga at 2.77 Å and 4 Sn at 3.02 Å", "Sn": "5 Co (1 at 2.59 and 4 at 2.91 Å), 4 Ga at 3.02 Å and 4 Sn at 3.24 Å"}, "lowest_mixture_of_other_formulas": [{"formula": "CoGa", "space_group": "Pm-3m", "share_of_atoms": 0.667, "formation_energy_eV_per_atom": -0.189, "structure_is_from": "the Materials Project"}, {"formula": "Sn", "share_of_atoms": 0.333}], "energy_above_that_mixture_meV_per_atom": 165}, "structure": {"cell": {"a": 3.912, "c": 12.564}, "sites": [["Co", "4e", 0, 0, 0.1113], ["Ga", "4c", 0, 0.5, 0], ["Sn", "4e", 0, 0, 0.3173]], "relaxed_in": "r²SCAN", "before_relaxation": {"source": "a calculated one from the Alexandria database", "space_group": "I4/mmm", "cell": {"a": 3.936, "c": 12.788}, "sites": [["Co", "4e", 0, 0, 0.1115], ["Ga", "4c", 0, 0.5, 0], ["Sn", "4e", 0, 0, 0.3171]]}}, "notes_on_the_results": {"notes": ["The formation energy is relative to ferromagnetic fcc Co (lower in r²SCAN than its usual form), α-Ga and grey Sn.", "DFT often gives a metal weak moments that the real one lacks, so this one's may not be real."]}, "run_times": {"relaxation_and_ground_state": ["The learned potential PET-OMat, first guess at the structure, which DFT may not use (6 atoms): 12 s on 4 vCPUs (Intel Xeon).", "r²SCAN single point, 13 runs: from 8 s (6 atoms, 400 k-points, light settings) to 28 s (12 atoms, 200 k-points, spin-polarised, light settings) on 4 vCPUs (AMD EPYC), summing to 3.7 min.", "r²SCAN single point, 3 runs (12 atoms, spin-polarised): from 16 s (288 k-points, light settings) to 30 s (588 k-points) on 16 vCPUs (AMD EPYC), summing to 65 s.", "r²SCAN relaxation, 2 runs (spin-polarised): 14 s (6 atoms, 400 k-points, 6 steps) and 48 s (12 atoms, 588 k-points, 5 steps) on 16 vCPUs (AMD EPYC).", "r²SCAN single point with band energies (12 atoms, 588 k-points, bands at 314 k-points, spin-polarised): 49 s on 16 vCPUs (AMD EPYC).", "r²SCAN single point with density of states (12 atoms, 135 k-points, 1,080-point k-mesh for the density of states, spin-polarised): 20 s on 16 vCPUs (AMD EPYC).", "r²SCAN+SOC single point with density of states (12 atoms, 135 k-points, 1,080-point k-mesh for the density of states): 89 s on 16 vCPUs (AMD EPYC).", "Together these used 91 vCPU-minutes."]}}